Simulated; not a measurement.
{"formula": "Nb2N3", "space_group": "Pnma", "property": "relaxed structure and formation energy", "method": {"name": "r²SCAN", "program": "dft", "known_error": "On compounds other than oxides and halides in our tests, it missed measured formation enthalpies by 0.06 eV per atom and volumes by 1.6% on average. Its competing phases and elements may have used any of our builds. Put on one zero, their energies agreed within 0.13 meV per atom in nine of ten, but about one magnetic run in fifty ended in another state."}, "notes": ["A learned potential took the relaxation's first steps, and DFT finished it. No distortion of lower symmetry was looked for, except any that an order of spins or orbitals brings, so the crystal may be unstable against one.", "The hull is built from a list of measured and predicted phases of these elements, in the same method. Most of those were relaxed by a learned potential and then loosely by DFT, which in a few left the potential's cell as it was.", "In our tests the cohesive energies of 22 transition metals missed by 0.4 eV per atom on average, and a compound carries its elements' errors in proportion.", "The states at the Fermi level are averaged over about 0.1 eV.", "A label such as Nb1 counts that element's sites, in the structure's order.", "The formation energy is relative to bcc Nb and N₂ molecules.", "Our list of phases has no other structure of this formula, so none was compared.", "The relaxed crystal is itself among the listed phases, one from the Materials Project."], "values": {"formation_energy_eV_per_atom": -1.128, "energy_above_hull_meV_per_atom": 13, "cohesive_energy_eV_per_atom": 6.57, "band_gap_eV": 0.0, "states_at_fermi_level_per_eV_per_atom": 0.24, "unenhanced_sommerfeld_coefficient_mJ_per_K2_per_mol_of_atoms": 0.56, "density_g_per_cm3": 7.57, "volume_Å3_per_atom": 9.99, "magnetic_order": "none", "dimensions_of_bonding": 3, "is_polar": false, "nearest_neighbours_Å": {"Nb–N": 2.07}, "neighbours": {"Nb1": "7 N at 2.07 to 2.21 Å and 10 Nb at 2.95 to 3.42 Å", "Nb2": "8 N (7 at 2.17 to 2.21 and 1 at 2.56 Å) and 10 Nb at 2.95 to 3.52 Å", "N1": "5 Nb (1 at 2.07, 2 at 2.17 and 2 at 2.21 Å)", "N2": "5 Nb (1 at 2.12, 3 at 2.20 and 1 at 2.56 Å)", "N3": "5 Nb (2 at 2.14, 2 at 2.20 and 1 at 2.21 Å)"}, "lowest_mixture_of_other_formulas": [{"formula": "Nb3N5", "space_group": "Cmcm", "share_of_atoms": 0.686, "formation_energy_eV_per_atom": -1.075, "structure_is_from": "the Materials Project"}, {"formula": "Nb5N6", "space_group": "P6_3/mcm", "share_of_atoms": 0.314, "formation_energy_eV_per_atom": -1.285, "structure_is_from": "the Materials Project"}], "energy_above_that_mixture_meV_per_atom": 13}, "structure": {"cell": {"a": 8.23, "b": 2.989, "c": 8.126}, "sites": [["Nb", "4c", 0.0215, 0.25, 0.1867], ["Nb", "4c", 0.1938, 0.25, 0.5045], ["N", "4c", 0.1213, 0.25, 0.9526], ["N", "4c", 0.2788, 0.25, 0.2013], ["N", "4c", 0.4537, 0.25, 0.8735]], "relaxed_in": "r²SCAN", "before_relaxation": {"source": "a calculated one from the Open Quantum Materials Database", "space_group": "Pnma", "cell": {"a": 8.279, "b": 3.008, "c": 8.165}, "sites": [["Nb", "4c", 0.0221, 0.25, 0.1871], ["Nb", "4c", 0.1949, 0.25, 0.504], ["N", "4c", 0.1211, 0.25, 0.952], ["N", "4c", 0.2789, 0.25, 0.2019], ["N", "4c", 0.4541, 0.25, 0.874]]}}, "notes_on_the_results": {"notes": ["Through its 7 N, Nb1 shares faces with 2 Nb, edges with 8 Nb, and corners with 6 Nb. Through its 8 N, Nb2 shares faces with 4 Nb, edges with 6 Nb, and corners with 8 Nb.", "No lower state came from starting with parallel or opposed spins.", "Its electrons could fill whole bands, but these overlap the next by at least 1.26 eV."]}, "run_times": {"relaxation_and_ground_state": ["The learned potential PET-MAD, first guess at the structure, which DFT may not use (20 atoms): 13 s on 4 vCPUs (Intel Xeon).", "r²SCAN single point, 2 runs (spin-polarised): 3 s (20 atoms, 40 k-points) and 3 s (40 atoms, 72 k-points, light settings) on one H100 GPU.", "r²SCAN single point, 7 runs (20 atoms, 144 k-points, light settings): from 7 s to 43 s (spin-polarised) on 4 vCPUs, summing to 2.5 min.", "r²SCAN single point, 2 runs: 11 s (20 atoms, 450 k-points) and 22 s (40 atoms, 72 k-points, spin-polarised, light settings) on 16 vCPUs (Intel Xeon).", "r²SCAN relaxation (20 atoms, 216 k-points, 6 steps): 3 s on one H100 GPU.", "r²SCAN single point with band energies (20 atoms, 224 k-points, bands at 191 k-points): 23 s on 16 vCPUs (AMD EPYC).", "Together these used 26 vCPU-minutes and 9 s of an H100."]}}